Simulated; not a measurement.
{"formula": "Na2CuPdF8", "space_group": "Cmmm", "property": "effective masses", "method": {"name": "r²SCAN without spin–orbit coupling or phonons, as the bare bands' conductivity masses, averaged over each edge's carriers at 300 K", "program": "The DFT code and BoltzTraP2 26.3.1"}, "notes": ["A carrier's mass is the harmonic mean over directions.", "The distance to the next band is the least at one k-point, among the states within 0.1 eV of the edge.", "The masses are averaged over magnetic domains.", "The moments are held in their order, which a real crystal may have lost at 300 K. Another order, even of nearly the same energy, can halve or double a heavy mass.", "Values are capped at 50 mₑ. A heavier mass is only rough, and the interpolation's noise can make it far too light.", "The remaining notes are on the crystal's structure and ground state.", "r²SCAN can choose the wrong magnetic order, or give one to a crystal that really has none."], "caution": "Some of these results are doubtful; see the notes after them.", "values": {"electron_mass_mₑ": 5.7, "electron_masses_by_direction_mₑ": {"along c": 2.0, "along b": 48, "along a": "over 50"}, "electron_density_of_states_mass_mₑ": 13, "effective_density_of_conduction_states_at_300_K_per_cm3": 1.1e+21, "distance_to_the_next_conduction_band_of_its_spin_eV": 0.0, "hole_mass_mₑ": "over 50", "hole_masses_by_direction_mₑ": {"along c": "over 50", "along b": "over 50", "along a": "over 50"}, "hole_density_of_states_mass_mₑ": 28, "effective_density_of_valence_states_at_300_K_per_cm3": 3.6e+21, "distance_to_the_next_valence_band_of_its_spin_eV": 0.4}, "structure": {"cell": {"a": 6.716, "b": 7.142, "c": 6.563}, "sites": [["Na", "4k", 0, 0, 0.2414], ["Cu", "2b", 0.5, 0, 0], ["Pd", "2c", 0.5, 0, 0.5], ["F", "4g", 0.2294, 0, 0], ["F", "4h", 0.216, 0, 0.5], ["F", "8n", 0, 0.3246, 0.2766]], "relaxed_in": "r²SCAN", "starting_structure": "a calculated one from the Alexandria database"}, "ground_state": {"method": "r²SCAN", "program": "dft", "energy_above_hull_meV_per_atom": 35, "magnetic_order": "antiferromagnetic"}, "notes_on_the_results": {"notes": ["Electrons: 2.00 mₑ along c, 47.7 along b and 290 along a, with a harmonic mean of 5.73. Their density-of-states mass, with all bands and valleys, is 12.6 mₑ. At the edge's own wavevector, the next band of its spin lies 0.05 eV higher. Among the states within 0.1 eV of the edge, that vertical distance falls to zero.", "Holes: 87 mₑ along c, 2900 along b and 3300 along a, with a harmonic mean of 250. Their density-of-states mass, with all bands and valleys, is 27.6 mₑ. At the edge's own wavevector, the next band of its spin lies 0.49 eV lower. Among the states within 0.1 eV of the edge, that vertical distance falls to about 0.40 eV.", "HSE06 puts a band edge in another valley, so the masses may differ from these.", "The gap of these bands, 1.38 eV, is well under HSE06's, 3.66, but HSE06 can overstate the gaps of such compounds, so either may be the nearer.", "The magnetic cell is twice as large as the crystal's primitive cell. That folds the bands, so the next band can be the same one, brought from another wavevector.", "The remaining notes are on the crystal's structure and ground state.", "Without a U, the gap in r²SCAN of a compound with moments on an open d shell can be several times too narrow."], "on_the_method": {"known_error": "We have no test on magnets or on bands as narrow as its electrons' and holes', whose masses depend strongly on the functional, and whose real carriers often hop as small polarons."}}, "run_times": {"this_property": ["r²SCAN single point with band energies, 6 runs (24 atoms, 128 k-points, spin-polarised): from 23 s (bands at 1 k-point) to 2.5 min (bands at 320 k-points) on 16 vCPUs (Intel Xeon), summing to 7.7 min.", "BoltzTraP2, band interpolation and Boltzmann transport (24 atoms, 14 bands, 518 irreducible k-points): 12 s on 4 vCPUs (Intel Xeon).", "Together these used 2.1 vCPU-hours."]}}